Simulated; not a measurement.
{"formula": "YPSe3S", "space_group": "P-1", "property": "Bader charges", "method": {"name": "r²SCAN+rVV10, with Bader's analysis of the density", "program": "our DFT code", "known_error": "In our tests on over 100 crystals, our DFT code's and VASP's mean charges of an element differed by 0.01 e in the median, and by about 0.3 e at most, in perchlorates, where our DFT code's match a calculation with all the electrons."}, "notes": ["Sites are numbered by element in the order of the structure's list, and are given only where an element's atoms differ by 0.05 e or more.", "A Bader charge is not an oxidation state: in a salt it's usually smaller, and in an alloy it also counts how the atoms share the space.", "Our own script averages the atoms' charges, and gives any maximum of the density on a bond between two like atoms of a non-metal or metalloid to those atoms.", "The remaining notes are on the crystal's structure and ground state.", "The gap in r²SCAN+rVV10 is typically 20 to 30% too narrow, by our tests."], "caution": "The crystal's structure or ground state is in some doubt; see the notes after the results.", "structure": {"cell": {"a": 6.588, "b": 6.67, "c": 7.165, "alpha": 87.01, "beta": 87.03, "gamma": 85.32}, "sites": [["Y", "2i", 0.2052, 0.2227, 0.0638], ["P", "2i", 0.3025, 0.754, 0.7974], ["Se", "2i", 0.0904, 0.0224, 0.736], ["Se", "2i", 0.3792, 0.7657, 0.0959], ["Se", "2i", 0.4275, 0.2619, 0.3874], ["S", "2i", 0.1156, 0.5235, 0.7722]], "relaxed_in": "r²SCAN+rVV10", "starting_structure": "a calculated one from the Open Quantum Materials Database"}, "values": {"mean_charges_e": {"Y": 1.98, "P": 0.74, "Se": -0.6, "S": -0.92}, "charges_of_unlike_sites_e": {"Se1": -0.64, "Se2": -0.66, "Se3": -0.5}, "mean_basin_volumes_Å3": {"Y": 15.2, "P": 13.4, "Se": 32.5, "S": 29.7}}, "ground_state": {"method": "r²SCAN+rVV10", "program": "our DFT code", "energy_above_hull_meV_per_atom": 11, "magnetic_order": "none"}, "notes_on_the_results": {"notes": ["The remaining notes are on the crystal's structure and ground state.", "Another structure of this formula, one from OQMD in space group P-1 too but with its atoms arranged differently, lies 9 meV per atom below the crystal."]}, "run_times": {"this_property": ["Our DFT code, r²SCAN+rVV10 single point with Bader charges (12 atoms, 144 k-points): 20 s on 16 vCPUs (AMD EPYC)."]}}